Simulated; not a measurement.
{"material": "amorphous Nb₀.₆Ga₀.₄O₂.₁ on GaN", "family": "amorphous insulators on GaN and silicon carbide", "design": {"channel": "GaN", "host": "Nb", "guest": "Ga", "share": 0.4, "nitrogen": 0}, "what": "one cell of amorphous Nb₀.₆Ga₀.₄O₂.₁", "formula": "Ga14Nb20O71", "method": "Quenched from the melt with the learned potential PET-MAD, which also gave the vibrations, and relaxed with its cell in r²SCAN (our DFT code). The gap with vibrations is from one snapshot, so its difference from the gap at rest is noisy. A gap is at Γ. It passes over one filled level for every 20 anions, and up to as many empty ones that are spread over fewer than ten atoms. The number of empty levels that are passed over is 0 in r²SCAN, 0 in HSE06, and in dielectric-dependent PBE0 0 at rest and 1 in the snapshot. So those four gaps may not all end on the same level. With no empty level passed over in each, and the same filled ones, the gaps would be 3.34, 4.42, 5.40 and 5.27 eV. Our DFT code is version 0.2.0, and VASP is version 6.6.1, in our patched build r10. PET-MAD gives forces in two ways, as the gradient of its energy and by a quicker direct prediction, which needn't agree with it. This cell was quenched with the gradient, and the glasses in the method's own check against measurements with the direct forces. The optical permittivity is from r²SCAN in VASP.", "check_against_measurements": {"summary": "Barriers for holes were compared with 18 photoemission values from three groups, mostly of simple oxides on GaN. A change of insulator within one group's values was 0.63 eV off, against 1.03 eV for predicting no change, but among the metal oxides alone it was hardly better than predicting no change. Barriers for electrons failed the same check (1.6 eV off, no better than no change), and oxynitrides, the interface's own dipole and the other properties are unchecked.", "properties": {"barrier for holes": {"bar": "missed, with an error in a change of 0.63 eV, where 0.5 was allowed and predicting no change gives 1.03", "least_change_taken_as_resolved": "0.65 eV"}}, "failed": {"barrier for electrons": "an error in a change of 1.63 eV, against a bar of 0.50 and 1.60 for predicting no change"}}, "known_limit": "Against 12 measured cases on GaN and SiC, ten of this method's conduction edges were within about 0.8 eV, as often high as low. MgO's was about 3 eV too low, and that of an oxide of Al and Ti 1.5 eV too high. So a change in the barrier for electrons between insulators was no better than predicting none.", "caveats": ["By our own rule, a cell is partly crystallised if its cations' strongest Bragg peak is over half a perfect crystal's. Glassy ones have 0.15 to 0.4 of it, and some lie between.", "The hybrid's gaps of these glasses can miss those of real films by about 2 eV either way. Silica's is 9.9 eV against a measured 8.9 (Afanas'ev and Stesmans, 2000), and MgO's barriers on GaN are 2.3 eV for holes and 0.1 for electrons, against a measured 1.2 and 2.8 (Supardan and colleagues, 2019)."], "quench_ps": 14.7, "partly_crystallised": false, "density_g_cm3": 4.128, "optical_permittivity_zz": 3.661, "gap_ev": {"r2scan": 3.343, "hse06": 4.417, "dielectric_dependent_pbe0": 5.4, "dielectric_dependent_pbe0_with_vibrations": 5.37}, "cations": {"Ga": {"anions_around": 4.286, "median_bond_angstrom": 1.871}, "Nb": {"anions_around": 5.25, "median_bond_angstrom": 1.942}}, "largest_force_left_ev_angstrom": 0.049, "structure_from_learned_potential": {"lattice_angstrom": [[11.733, 0.0, 0.0], [0.0, 11.733, 0.0], [0.0, 0.0, 11.733]], "sites_fractional": [["O", 0.3678, 0.7188, 0.6589], ["Ga", 0.6324, 0.533, 0.8078], ["Nb", 0.6755, 0.7933, 0.8504], ["O", 0.9934, 0.5399, 0.8682], ["Ga", 0.1563, 0.9914, 0.538], ["O", 0.9651, 0.2867, 0.77], ["O", 0.5559, 0.7323, 0.5085], ["Ga", 0.7709, 0.5163, 0.6062], ["O", 0.8736, 0.6308, 0.0756], ["O", 0.605, 0.5565, 0.6469], ["Nb", 0.1869, 0.8138, 0.1854], ["O", 0.975, 0.263, 0.3951], ["O", 0.3616, 0.1485, 0.2973], ["Nb", 0.4873, 0.8501, 0.167], ["O", 0.2147, 0.7139, 0.3051], ["O", 0.357, 0.5791, 0.8515], ["O", 0.5459, 0.1857, 0.9465], ["O", 0.1684, 0.6824, 0.0796], ["O", 0.1225, 0.8695, 0.6218], ["Nb", 0.6576, 0.0192, 0.3917], ["O", 0.9985, 0.49, 0.3798], ["O", 0.173, 0.9013, 0.0343], ["Nb", 0.5486, 0.3439, 0.0387], ["O", 0.0366, 0.0321, 0.438], ["O", 0.7231, 0.9122, 0.4834], ["O", 0.407, 0.3004, 0.1053], ["O", 0.5821, 0.9307, 0.2757], ["O", 0.514, 0.9656, 0.0613], ["O", 0.6255, 0.7401, 0.1194], ["O", 0.7637, 0.4238, 0.477], ["O", 0.3354, 0.8872, 0.2067], ["Nb", 0.7892, 0.7123, 0.1774], ["Nb", 0.9145, 0.1266, 0.4418], ["Nb", 0.2077, 0.0351, 0.9664], ["O", 0.1392, 0.6359, 0.6945], ["O", 0.8443, 0.4288, 0.2511], ["O", 0.9383, 0.5063, 0.6187], ["O", 0.8005, 0.1482, 0.9794], ["Nb", 0.398, 0.7369, 0.8792], ["O", 0.3814, 0.5688, 0.4519], ["Nb", 0.5584, 0.2438, 0.7664], ["O", 0.5691, 0.2998, 0.615], ["O", 0.2158, 0.1373, 0.0919], ["O", 0.5242, 0.3712, 0.4084], ["O", 0.5522, 0.669, 0.8399], ["O", 0.8274, 0.3905, 0.9646], ["Nb", 0.8436, 0.9979, 0.9412], ["Ga", 0.6531, 0.3108, 0.4667], ["O", 0.6995, 0.5991, 0.2748], ["O", 0.0582, 0.4651, 0.1401], ["Nb", 0.2896, 0.234, 0.1951], ["Ga", 0.928, 0.9611, 0.2097], ["O", 0.2364, 0.4379, 0.9593], ["O", 0.1081, 0.0979, 0.8641], ["Nb", 0.0051, 0.1365, 0.7288], ["Nb", 0.0009, 0.3625, 0.2627], ["O", 0.716, 0.7986, 0.7023], ["Ga", 0.7027, 0.769, 0.546], ["O", 0.5146, 0.0937, 0.7499], ["O", 0.6757, 0.9751, 0.8866], ["Nb", 0.5203, 0.029, 0.907], ["Nb", 0.8493, 0.5398, 0.3696], ["O", 0.7256, 0.1742, 0.4303], ["O", 0.3344, 0.2411, 0.5291], ["O", 0.2987, 0.509, 0.2003], ["Nb", 0.192, 0.5245, 0.0847], ["Ga", 0.2158, 0.7735, 0.6877], ["O", 0.1691, 0.3094, 0.2615], ["O", 0.5104, 0.8632, 0.8471], ["Ga", 0.373, 0.1129, 0.4567], ["O", 0.1715, 0.4011, 0.7293], ["O", 0.3528, 0.032, 0.907], ["Nb", 0.3134, 0.4327, 0.7949], ["Ga", 0.4301, 0.3573, 0.5321], ["O", 0.0627, 0.8887, 0.2423], ["Ga", 0.8221, 0.326, 0.8188], ["Ga", 0.3332, 0.6152, 0.3136], ["Ga", 0.8165, 0.2718, 0.0729], ["O", 0.5773, 0.3985, 0.8798], ["O", 0.8907, 0.6821, 0.303], ["O", 0.7129, 0.2236, 0.7807], ["O", 0.1244, 0.1199, 0.6345], ["Ga", 0.5683, 0.6031, 0.1918], ["O", 0.7907, 0.6446, 0.5112], ["O", 0.7431, 0.6286, 0.8798], ["Nb", 0.4637, 0.6251, 0.5772], ["O", 0.5281, 0.067, 0.4582], ["O", 0.4576, 0.6917, 0.2542], ["O", 0.8954, 0.1269, 0.6012], ["O", 0.3932, 0.3003, 0.8096], ["Ga", 0.86, 0.5489, 0.9461], ["O", 0.2658, 0.8109, 0.8331], ["O", 0.9497, 0.9975, 0.0589], ["O", 0.916, 0.015, 0.8031], ["O", 0.8086, 0.8652, 0.1851], ["O", 0.2924, 0.9874, 0.4745], ["O", 0.3921, 0.4665, 0.6482], ["O", 0.4088, 0.7577, 0.033], ["Nb", 0.0501, 0.5134, 0.7237], ["O", 0.9406, 0.254, 0.1621], ["O", 0.541, 0.4926, 0.0912], ["O", 0.8417, 0.0443, 0.3135], ["O", 0.8084, 0.8314, 0.94], ["O", 0.763, 0.4519, 0.7479], ["O", 0.6679, 0.2935, 0.1234]]}, "structure_after_r2scan": {"lattice_angstrom": [[11.871, 0.405, -0.062], [0.405, 11.566, -0.349], [-0.062, -0.349, 11.658]], "sites_fractional": [["O", 0.3495, 0.7404, 0.6784], ["Ga", 0.6241, 0.5178, 0.7967], ["Nb", 0.697, 0.7991, 0.8535], ["O", 0.977, 0.5692, 0.8603], ["Ga", 0.1736, 0.0154, 0.5396], ["O", 0.9608, 0.2654, 0.7844], ["O", 0.5492, 0.7424, 0.5422], ["Ga", 0.7759, 0.5021, 0.6073], ["O", 0.8633, 0.6327, 0.071], ["O", 0.6128, 0.5351, 0.6335], ["Nb", 0.1864, 0.8117, 0.1956], ["O", 0.9775, 0.2564, 0.3835], ["O", 0.3801, 0.1259, 0.2964], ["Nb", 0.4798, 0.8616, 0.1668], ["O", 0.2254, 0.7277, 0.3231], ["O", 0.3173, 0.5974, 0.8622], ["O", 0.5416, 0.1861, 0.9398], ["O", 0.1826, 0.6747, 0.0915], ["O", 0.1201, 0.9231, 0.6449], ["Nb", 0.6622, 0.0159, 0.396], ["O", 0.9825, 0.4833, 0.369], ["O", 0.1645, 0.9031, 0.0546], ["Nb", 0.5427, 0.3389, 0.0356], ["O", 0.0611, 0.0349, 0.4265], ["O", 0.7259, 0.897, 0.4767], ["O", 0.4183, 0.2921, 0.1205], ["O", 0.5801, 0.9377, 0.2752], ["O", 0.4945, 0.9756, 0.0629], ["O", 0.6175, 0.74, 0.1203], ["O", 0.7675, 0.4096, 0.4692], ["O", 0.3305, 0.8924, 0.2116], ["Nb", 0.7782, 0.7114, 0.1804], ["Nb", 0.9274, 0.1204, 0.4354], ["Nb", 0.2136, 0.9998, 0.9502], ["O", 0.1148, 0.6756, 0.6894], ["O", 0.8477, 0.4092, 0.2296], ["O", 0.938, 0.5081, 0.62], ["O", 0.8162, 0.1837, 0.9661], ["Nb", 0.3898, 0.7366, 0.8701], ["O", 0.3908, 0.5802, 0.4736], ["Nb", 0.5583, 0.2322, 0.7582], ["O", 0.5646, 0.2945, 0.6119], ["O", 0.2497, 0.1139, 0.0752], ["O", 0.522, 0.3722, 0.4086], ["O", 0.5096, 0.6413, 0.7881], ["O", 0.8243, 0.4051, 0.97], ["Nb", 0.8388, 0.02, 0.9343], ["Ga", 0.6501, 0.3086, 0.4675], ["O", 0.6923, 0.5814, 0.2585], ["O", 0.0788, 0.4599, 0.1468], ["Nb", 0.308, 0.2089, 0.1905], ["Ga", 0.9187, 0.9462, 0.1985], ["O", 0.2646, 0.4261, 0.9693], ["O", 0.1051, 0.0738, 0.8674], ["Nb", 0.0144, 0.1227, 0.726], ["Nb", 0.0195, 0.3484, 0.2579], ["O", 0.7275, 0.7917, 0.7022], ["Ga", 0.7002, 0.7649, 0.5469], ["O", 0.5279, 0.0755, 0.7441], ["O", 0.6805, 0.9801, 0.9099], ["Nb", 0.5112, 0.0243, 0.9008], ["Nb", 0.8288, 0.5266, 0.3581], ["O", 0.7281, 0.1689, 0.4304], ["O", 0.3344, 0.2558, 0.5193], ["O", 0.3083, 0.5088, 0.2247], ["Nb", 0.2109, 0.5145, 0.1014], ["Ga", 0.1997, 0.8025, 0.6987], ["O", 0.1818, 0.2892, 0.258], ["O", 0.5258, 0.8526, 0.8565], ["Ga", 0.3834, 0.1157, 0.4594], ["O", 0.1661, 0.4238, 0.7362], ["O", 0.3553, 0.0336, 0.8841], ["Nb", 0.3099, 0.4344, 0.8006], ["Ga", 0.4287, 0.3688, 0.5327], ["O", 0.0461, 0.8658, 0.243], ["Ga", 0.8169, 0.3062, 0.837], ["Ga", 0.3484, 0.6266, 0.3332], ["Ga", 0.8253, 0.3056, 0.0911], ["O", 0.5724, 0.3906, 0.8712], ["O", 0.8667, 0.6775, 0.3109], ["O", 0.7118, 0.2151, 0.7694], ["O", 0.1319, 0.1491, 0.6351], ["Ga", 0.5598, 0.6045, 0.1779], ["O", 0.7781, 0.628, 0.5058], ["O", 0.709, 0.6324, 0.8871], ["Nb", 0.467, 0.6357, 0.6073], ["O", 0.5383, 0.0694, 0.4735], ["O", 0.4581, 0.699, 0.2591], ["O", 0.9079, 0.1155, 0.5933], ["O", 0.3918, 0.2945, 0.7927], ["Ga", 0.845, 0.5536, 0.933], ["O", 0.2525, 0.8445, 0.8508], ["O", 0.9342, 0.0031, 0.059], ["O", 0.9075, 0.016, 0.7963], ["O", 0.7944, 0.8655, 0.1706], ["O", 0.3117, 0.9905, 0.4873], ["O", 0.3898, 0.4766, 0.6621], ["O", 0.4133, 0.7624, 0.0245], ["Nb", 0.0468, 0.5443, 0.7215], ["O", 0.9664, 0.2487, 0.1434], ["O", 0.5177, 0.4982, 0.0726], ["O", 0.8489, 0.0285, 0.3205], ["O", 0.832, 0.8312, 0.9157], ["O", 0.7721, 0.4459, 0.7568], ["O", 0.6677, 0.3026, 0.1172]]}, "run_times": ["r²SCAN and HSE06 on the channel's crystal in our DFT code (4 atoms): 11 s on 16 vCPUs (Intel Xeon).", "melt and quench of the insulator on the channel with PET-MAD, 10 runs (289 atoms): 791 to 2,173 s each on 16 vCPUs (AMD EPYC, Intel Xeon).", "r²SCAN relaxation of the stack in our DFT code, 10 runs (379 atoms): 375 to 1,860 s each on 16 vCPUs (AMD EPYC, Intel Xeon).", "melt, quench and vibrations of the glass with PET-MAD, on its energy's gradient, 6 runs (105 atoms): 4,469 to 4,673 s each on 4 vCPUs (AMD EPYC).", "r²SCAN relaxation of the glass in our DFT code, 6 runs (105 atoms): 215 to 666 s each on 16 vCPUs (AMD EPYC, Intel Xeon).", "levels of the glass in our DFT code, once with HSE06 and twice with dielectric-dependent PBE0, 6 runs (105 atoms): 291 to 529 s each on 16 vCPUs (AMD EPYC, Intel Xeon)."]}